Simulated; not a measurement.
{"formula": "RhPdCuAl", "space_group": "F-43m", "property": "plasma frequency and Fermi velocity", "method": {"name": "r²SCAN", "program": "The DFT code and BoltzTraP2 26.3.1", "known_error": "In our tests on 28 metals, its plasma frequencies missed the measured ones by 13% in the median and were mostly too high, most of all in the magnets Fe and FeSn, at 1.7 and 2.6 times the measured."}, "notes": ["BoltzTraP2 interpolated the bands from 145 irreducible k-points. The sums over the Fermi surface are at 300 K, without spin–orbit coupling. The plasma frequency is Drude's, unscreened. All electrons are taken to have one mean free path λ, which isn't calculated. Correlations that make electrons heavier are left out."], "structure": {"cell": {"a": 5.956}, "sites": [["Rh", "4a", 0, 0, 0], ["Pd", "4b", 0.5, 0.5, 0.5], ["Cu", "4c", 0.25, 0.25, 0.25], ["Al", "4d", 0.75, 0.75, 0.75]], "relaxed_in": "r²SCAN", "starting_structure": "a calculated one from the Alexandria database"}, "values": {"plasma_frequency_eV": 5.22, "rms_fermi_velocity_1e5_m_per_s": 8.37, "resistivity_times_mean_free_path_1e-16_ohm_m2": 15.1}, "ground_state": {"method": "r²SCAN", "program": "dft", "energy_above_hull_meV_per_atom": 40, "magnetic_order": "none"}, "notes_on_the_results": {"notes": ["On their own k-mesh, these sums have 0.20 states per eV and atom at the Fermi level."]}, "run_times": {"this_property": ["r²SCAN single point with band energies, 3 runs (4 atoms, 1,024 k-points): from 7 s (bands at 56 k-points) to 12 s (bands at 320 k-points) on 4 vCPUs (AMD EPYC), summing to 28 s.", "BoltzTraP2, band interpolation and Boltzmann transport, 2 runs (4 atoms, 4 bands): 8 s (56 irreducible k-points) and 9 s (145 irreducible k-points) on 4 vCPUs (AMD EPYC).", "Together these used 3.0 vCPU-minutes."]}}